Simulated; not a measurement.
{"material": "amorphous Zn₇₃W₁₄Ga₁₃ oxide", "family": "amorphous oxide semiconductors", "design": {"base": "Zn", "second": "Ga", "second_percent": 13, "third": "W", "third_percent": 14, "fourth": null, "fourth_percent": 0}, "nominal_atomic_percent": {"Ga": 5.54, "O": 57.36, "W": 5.97, "Zn": 31.13}, "method": "One cell of this glass, which learned potentials quenched from the melt and DFT then relaxed. One cell's values scatter about the glass's. Springs kept the hot anions from pairing. So fast a quench leaves more disorder than a real glass has, and the composition may really crystallise or unmix. VASP then calculated the cells in r²SCAN+rVV10 at one k-point, without spin. A cell counts as relaxed if no force is over 0.15 eV/Å. A learned potential proposes how the ions follow a strain or a field, and directions in which it slides are pinned. That can leave one cell's modulus a fifth too high. The moduli are Voigt's averages, an upper bound. Neighbours are counted within 1.32 times the cation's usual distance to its three nearest anions, and their means are over the cations. The mean bond length averages each kind of bond's median. The formation energy is from the elements' crystals and molecules, whose runs had their own cutoff and k-meshes, with no correction. The electrons' responses are plain r²SCAN's. ε∞ is from our DFT code, by perturbation theory on a 3×3×3 mesh, with the cells as VASP had relaxed them. The ions' part of κ is VASP's, with Born charges from a finite field at one k-point. The spectrum is VASP's, of independent electrons on a 3×3×3 mesh, with the empty bands raised by HSE06's shift. Tauc's line is fitted where α is 30,000 to 200,000 per cm, and no gap is given where it ends well below the cells' lowest transitions. The index is at 633 nm, from our DFT code's ε∞, with that spectrum's dispersion.", "check_against_measurements": {"summary": "Against measurements on dense films and bulk glasses of oxides and oxynitrides, this method's mean error, and its root-mean-square error in a change, were: density 1% low and 5% (45 cases); Young's modulus 18% low and 21% (29 cases); index 1% high and 3% (34 cases); dielectric constant κ 3% low and 37% (76 cases); Tauc gap 13% low and 23% (31 cases, and 1 with no value). Over amorphous materials of all sorts, they were 1% high and 2% for 50 bond lengths, and 1% high and 13% for 53 coordination numbers. No formation energy or thermal conductivity was compared. Those cases had ε∞ from VASP's finite field at one k-point, so the index and κ with our DFT code's ε∞ haven't been compared with measurements.", "properties": {"density": {"bar": "met", "least_change_taken_as_resolved": "12%"}, "Young's modulus": {"bar": "missed, with an error in a change of 21% (23% among films), against a bar of 11% and 64% for predicting no change", "least_change_taken_as_resolved": "26%"}, "refractive index": {"bar": "missed, with an error in a change of 4.1% among films, against a bar of 3.5% and 19% for predicting no change", "least_change_taken_as_resolved": "7%"}, "dielectric constant κ": {"bar": "missed, with an error in a change of 37% (45% among films), against a bar of 15% and 90% for predicting no change", "least_change_taken_as_resolved": "57%"}, "mean bond length": {"bar": "missed, with an error in a change of 2.7% among films, against a bar of 2% and 22% for predicting no change", "least_change_taken_as_resolved": "4%"}, "mean coordination number": {"bar": "missed, with an error in a change of 13% (15% among films), against a bar of 10% and 69% for predicting no change", "least_change_taken_as_resolved": "17%"}}}, "atoms_in_the_cell": {"Ga": 6, "O": 59, "W": 6, "Zn": 32}, "density_g_per_cm3": 5.917, "youngs_modulus_gpa": 84.345, "mean_coordination": 4.5, "mean_bond_length_angstrom": 1.965, "formation_energy_ev_per_atom": -1.789, "static_dielectric_constant": 15.13, "refractive_index": 2.049, "bulk_modulus_gpa": 68.394, "shear_modulus_gpa": 32.579, "electronic_dielectric_constant": 4.011, "hse06_gap_between_levels_at_gamma_ev": 3.48, "failures": [], "structure_from_the_learned_potential": {"cubic_cell_side_angstrom": 10.962, "positions_angstrom": {"Ga": [[9.412, 2.039, 0.448], [0.408, 7.882, 5.517], [1.215, 1.146, 10.126], [2.08, 5.418, 6.502], [3.758, 4.37, 2.634], [3.607, 2.821, 10.588]], "O": [[9.617, 3.239, 10.019], [0.681, 9.158, 9.843], [7.659, 0.91, 8.887], [3.069, 6.417, 7.728], [9.599, 1.846, 6.654], [5.773, 5.909, 7.483], [3.177, 9.08, 8.777], [1.049, 7.995, 7.307], [10.544, 7.186, 3.714], [7.137, 9.729, 2.62], [10.231, 2.708, 1.995], [8.778, 10.658, 5.042], [9.678, 7.471, 6.226], [8.056, 5.595, 2.999], [8.749, 9.344, 10.036], [5.604, 4.765, 2.92], [6.586, 2.7, 6.753], [4.299, 9.355, 3.81], [10.896, 6.505, 9.317], [1.86, 8.559, 2.435], [2.617, 0.114, 10.669], [3.203, 6.109, 2.097], [10.315, 8.087, 1.072], [4.386, 8.939, 0.95], [6.737, 3.982, 8.953], [7.342, 7.404, 4.819], [6.693, 4.782, 5.249], [5.163, 5.858, 10.482], [2.898, 3.797, 6.234], [8.604, 5.022, 7.241], [4.196, 3.119, 1.302], [0.644, 1.805, 4.75], [6.067, 0.345, 5.28], [7.478, 9.368, 7.421], [2.38, 7.046, 10.48], [10.112, 10.677, 2.42], [3.147, 0.344, 5.443], [1.932, 3.987, 3.159], [2.127, 0.461, 2.545], [5.117, 0.339, 1.985], [3.687, 3.553, 8.931], [10.485, 0.707, 10.678], [1.786, 6.587, 5.036], [8.577, 6.05, 10.912], [5.899, 7.477, 2.425], [0.113, 5.429, 1.314], [0.992, 1.668, 8.383], [7.738, 2.21, 3.91], [4.984, 1.54, 10.212], [7.924, 1.282, 1.16], [4.751, 0.56, 7.789], [4.176, 2.773, 3.896], [10.083, 4.535, 4.482], [0.483, 4.659, 7.061], [4.741, 8.986, 6.483], [4.703, 6.638, 4.673], [1.763, 2.746, 10.952], [5.929, 9.798, 9.816], [0.627, 9.627, 4.924]], "W": [[6.306, 6.294, 3.732], [5.38, 9.531, 2.384], [4.675, 10.722, 6.181], [7.467, 10.108, 9.02], [6.918, 4.524, 7.129], [1.763, 8.048, 8.994]], "Zn": [[4.151, 6.97, 0.613], [0.31, 1.226, 2.888], [3.657, 1.586, 2.443], [4.22, 5.405, 8.924], [10.157, 9.975, 0.519], [9.341, 6.484, 1.821], [7.871, 1.372, 5.762], [6.186, 1.418, 0.658], [0.963, 3.663, 1.467], [8.9, 3.616, 3.255], [2.406, 2.673, 4.754], [9.615, 7.612, 10.215], [2.226, 2.941, 7.798], [4.142, 10.638, 9.58], [10.569, 0.319, 5.549], [1.248, 7.034, 1.147], [10.024, 2.266, 8.436], [10.264, 4.992, 10.429], [9.088, 6.208, 4.782], [6.939, 5.409, 10.365], [4.538, 7.113, 6.571], [6.028, 3.075, 4.223], [10.652, 3.291, 5.818], [10.828, 8.952, 2.953], [8.303, 0.355, 3.059], [0.665, 5.448, 3.608], [10.236, 6.122, 7.569], [3.078, 7.318, 3.617], [2.25, 10.219, 4.07], [2.442, 9.915, 1.178], [5.907, 2.154, 8.595], [8.306, 8.906, 5.671]]}}, "structure_relaxed_by_dft": {"cubic_cell_side_angstrom": 10.855, "positions_angstrom": {"Ga": [[9.367, 2.04, 0.45], [0.49, 7.916, 5.578], [0.985, 1.132, 9.917], [2.237, 5.353, 6.405], [3.711, 4.316, 2.611], [3.331, 2.422, 10.488]], "O": [[9.437, 3.239, 9.916], [1.144, 8.852, 10.208], [7.761, 0.796, 8.259], [3.16, 6.296, 7.734], [9.426, 2.011, 6.487], [6.106, 6.074, 7.358], [3.486, 8.809, 8.92], [1.23, 8.092, 7.391], [10.53, 7.234, 3.821], [7.097, 9.655, 2.574], [10.068, 2.771, 2.001], [8.683, 10.499, 5.383], [9.672, 7.419, 6.337], [7.991, 5.505, 2.842], [8.944, 9.22, 9.321], [5.559, 4.717, 2.808], [6.247, 2.744, 6.532], [4.18, 9.234, 3.695], [0.192, 6.471, 9.246], [1.766, 8.494, 2.288], [2.644, 0.436, 10.411], [3.282, 6.135, 2.156], [9.611, 8.294, 1.139], [4.362, 8.889, 0.84], [6.634, 3.855, 8.74], [7.398, 7.345, 4.675], [6.786, 4.731, 5.12], [5.288, 5.759, 10.375], [2.994, 3.701, 6.202], [8.686, 4.83, 7.213], [3.869, 3.097, 1.218], [0.64, 1.842, 4.722], [5.998, 0.151, 5.196], [6.867, 9.039, 7.295], [2.627, 6.544, 10.315], [9.897, 10.624, 2.728], [3.116, 0.497, 5.165], [1.88, 4.043, 3.165], [2.008, 0.476, 2.351], [5.084, 0.363, 1.927], [3.51, 3.359, 8.864], [10.366, 0.547, 10.776], [1.873, 6.61, 5.066], [8.644, 6.043, 10.57], [5.835, 7.418, 2.362], [0.147, 5.537, 1.306], [0.741, 1.58, 8.165], [7.641, 2.114, 3.936], [4.98, 1.529, 10.023], [7.967, 0.956, 0.93], [4.562, 0.493, 7.642], [4.141, 2.766, 3.812], [9.971, 4.583, 4.426], [0.632, 4.593, 7.031], [4.151, 8.86, 6.293], [4.784, 6.537, 4.707], [1.443, 2.819, 10.697], [6.205, 9.946, 9.999], [0.726, 9.649, 5.033]], "W": [[6.304, 6.173, 3.658], [5.331, 9.442, 2.3], [4.487, 10.575, 6.017], [7.446, 9.955, 8.709], [6.949, 4.533, 7.02], [2.02, 7.806, 9.0]], "Zn": [[4.454, 6.883, 0.727], [0.24, 1.274, 2.888], [3.603, 1.538, 2.401], [3.886, 5.221, 9.245], [9.121, 10.144, 0.925], [9.109, 6.47, 1.628], [7.671, 1.308, 6.004], [6.236, 1.127, 0.424], [0.944, 3.67, 1.487], [8.727, 3.589, 3.297], [2.42, 2.591, 4.739], [9.875, 7.734, 10.153], [1.941, 2.984, 7.71], [4.253, 10.494, 9.528], [10.502, 0.377, 5.639], [1.62, 6.795, 1.197], [9.646, 2.271, 8.306], [10.301, 4.944, 10.294], [9.061, 6.249, 4.757], [7.035, 5.296, 10.087], [4.661, 7.082, 6.639], [5.931, 2.908, 4.395], [10.57, 3.342, 5.722], [10.671, 8.845, 2.797], [8.142, 0.247, 3.501], [0.648, 5.513, 3.571], [10.227, 6.026, 7.574], [3.162, 7.339, 3.705], [2.141, 10.112, 3.855], [2.142, 9.867, 0.897], [5.249, 2.392, 8.266], [8.188, 8.723, 5.799]]}}, "run_times": ["r²SCAN response to a field in our DFT code, 4 runs (103 atoms): 31 to 43 s each on one H100."]}